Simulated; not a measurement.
{"formula": "AlSb", "space_group": "F-43m", "property": "barrier to an atom's migration", "of": {"atom": "Sb", "mechanism": "interstitial", "path": "the easiest that leads in all three directions"}, "method": {"name": "r²SCAN+rVV10 in a supercell, on paths from nudged elastic bands in the learned potential PET-MAD", "program": "The DFT code, with UPET 0.3.1 and ASE 3.30 for the paths", "known_error": "For insulators' own interstitials we have compared only four barriers with measurements, and plain r²SCAN was 0.2 to 0.4 eV too low for F in three fluorites, and 0.06 for Ag in AgBr."}, "notes": ["The barrier is the least energy, above the lowest form of one isolated interstitial, at which the hops that were found join into one network in three directions. The energy to make the interstitial, its binding to other defects, and zero-point motion are left out.", "The supercell has 54 atoms and repeats every 13.1 Å, with the crystal's lattice held. The supercell is neutral, but its interstitial may pass charge to the crystal's bands, and a real one may be charged.", "The potential's own values and the hops' lengths come from structures that the learned potential PET-MAD relaxed and DFT didn't. The potential was trained on r²SCAN.", "The atoms may move in turn, so at the saddle the one that moves farthest needn't be in the bottleneck.", "Within one search, any second potential only recalculates the energies, with no atom moved, and its figures aren't given here.", "Fixed settings of the search for hops, unless a run says otherwise: BFGS relaxes the defect's forms to 0.015 eV/Å or for 150 steps, whichever comes first. A band starts with 5 to 9 images between its ends, and has springs of 1 eV/Å² and the improved tangent. FIRE moves it to 0.3 eV/Å or for 25 steps, and then, with its top image climbing and looser limits for the others, to 0.04 eV/Å or for 80 steps. A band that passes a resting place is split there. A top image that hasn't settled is then moved on its own, by BFGS. A hop is given up if its ends relax to other places, if over 0.12 eV/Å is left on its top image, or if an atom jumps over 2.2 Å between images. In a larger cell BFGS relaxes each form and saddle to 0.01 eV/Å or for 110 steps, with a saddle kept from moving along its band. Any band still running 120 minutes into the search is stopped, and so is any relaxation at 180 minutes.", "Fixed settings of DFT's correction of a hop: it takes up to 10 quasi-Newton steps, which start from the potential's force constants and move no atom over 0.2 Å. They end once the next is predicted to change the energy by under 0.02 eV, or 0.06 after the last that is allowed, and that change is added. A saddle whose first forces reach 0.15 eV/Å (rms) is also tested by a step off it.", "The values leave out spin–orbit coupling.", "The remaining notes are on the crystal's structure and ground state.", "The gap in r²SCAN+rVV10 is typically 20 to 30% too narrow, by our tests.", "With spin–orbit coupling a gap in r²SCAN+rVV10 is usually too narrow, so it needn't be nearer the real one than the gap without."], "caution": "Some of these results are doubtful; see the notes after them.", "values": {"barrier_in_all_three_directions_eV": 0.71, "hops_calculated_in_DFT": [{"between": "form C and form B", "atoms_move_by_Å": [1.91, 1.48], "saddle_above_the_lowest_form_eV": 0.71}, {"between": "form C and form B", "atoms_move_by_Å": [1.73, 1.48], "saddle_above_the_lowest_form_eV": 0.71}], "energy_above_the_lowest_form_eV": {"form C": 0.0, "form B": 0.66, "form A": 0.94}, "neighbours_of_the_atom_that_moves_farthest": {"at_the_limiting_saddle": "2 Al at 2.49 to 2.73 Å and 2 Sb at 2.77 to 3.06 Å", "nearest_other_atom_there": "Al at 3.20 Å", "nearest_Al_there_had_they_not_moved": "2.02 to 2.52 Å"}, "by_the_learned_potential_alone": {"barrier_in_all_three_directions_without_size_correction_eV": null, "energies_along_the_limiting_hop_without_size_correction_eV": [0.17, 0.28, 0.48, 0.26, 0.15, 0.19, 0.22, 0.08, 0.0], "limiting_hop_bows_by_Å": 0.5}}, "structure": {"cell": {"a": 6.159}, "sites": [["Al", "4a", 0, 0, 0], ["Sb", "4c", 0.25, 0.25, 0.25]], "relaxed_in": "r²SCAN+rVV10", "starting_structure": "a measured one from the Crystallography Open Database"}, "ground_state": {"method": "r²SCAN+rVV10", "program": "dft", "energy_above_hull_meV_per_atom": 0, "magnetic_order": "none"}, "notes_on_the_results": {"notes": ["As the potential relaxes it in this supercell, without DFT, the interstitial can rest in several forms. Form A is at (0.25, 0.25, 0.75), with 4 Al at 2.81 Å and 6 Sb at 3.17 Å. Form B, which is 0.16 eV higher, is at (0.13, 0.31, 0.69), with 2 Al at 2.62 to 3.06 Å and 3 Sb at 2.75 to 3.10 Å (1 atom of Al has moved 1.1 Å). Form C, which is 0.17 eV higher, is a pair of Sb atoms 2.75 Å apart, in place of one on a site of Sb. Form D, which is 0.53 eV higher, is at (0.00, 0.00, 0.50), with 4 Sb at 2.89 Å and 6 Al at 3.11 to 3.14 Å.", "As the potential relaxes it, form B has equivalent places 0.6 Å apart, which the search counts as one. No saddle was sought for the step between them, so if the path needs that step, the barrier may be higher.", "The barrier isn't corrected for the strain between the defect and its periodic copies, which is often worth 0.1 eV. The potential's correction, from a cell of 324 atoms (22.6 Å), wasn't applied, since the potential is too far from r²SCAN+rVV10 here.", "In the potential, and before any correction for the cell's size, the limiting hop has a resting place on the way, 0.33 eV below the saddle.", "The supercell's net moment is 1.0 μB with the interstitial at rest, and 1.0 at the saddle. Each was started from one pattern of spins, and other states of the spins or orbitals, which weren't searched, could shift the barrier.", "On the potential's interstitial and saddle, r²SCAN+rVV10 found forces of 0.15 eV/Å (rms). Relaxing them in r²SCAN+rVV10 moved atoms by up to 0.19 Å. That took 1 step for the interstitial and 1 step for the saddle.", "The easiest path, which crosses the crystal along ⟨110⟩, or along a like direction in a separate row, takes 0.61 eV, by a calculation that rests partly on structures which only the potential relaxed.", "The potential's own barrier has no value, since the interstitial's forms shift against each other by 0.16 eV between supercells of 54 and 324 atoms. Taken as they stand, its energies give 0.48 eV in this supercell.", "The search follows a limited number of forms and hops, and can miss a lower path. Of 11 candidate hops, 6 were followed to a saddle."]}, "run_times": {"this_property": ["The learned potential PET-MAD, relaxations and nudged elastic bands for an interstitial's hops (55 atoms, at least 6 paths, minima and saddles relaxed again with 325 atoms): 97 s on 16 vCPUs (Intel Xeon).", "The learned potential PET-MAD, finite-difference Hessian to precondition DFT's steps, 5 runs (55 atoms): 28 to 32 s each on 4 vCPUs (Intel Xeon), summing to 2.5 min.", "r²SCAN+rVV10 single point, 13 runs (55 atoms, 1 k-point, spin-polarised): 80 s to 5.8 min each on 16 vCPUs, summing to 34 min.", "Together these used 9.7 vCPU-hours."]}}